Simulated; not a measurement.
{"subject": "Segregation of Ru in place of Al to the coincidence interface of Al3Sc(111) with N-terminated TiN(111)", "series": ["Guests in place of Al at the coincidence interface of Al3Sc(111) with N-terminated TiN(111), in which the guest changes", "Ru in place of Al at the interfaces of Al3Sc (L12), in which the other material or the faces that meet changes"], "method": "Plane-wave PAW r²SCAN, at a cutoff of 510 eV, with no spin–orbit coupling, zero-point energy or entropy. The periodic cell has 156 sites and one guest for every 0.87 nm² of the interface, 10.0 Å from its images. Its size is fixed, and its second interface, whose atoms are held, is 13.0 Å away across the Al3Sc. The learned potential PET-MAD proposed forms at the interface from 24 starts. r²SCAN relaxed 2 of those forms, mostly the likeliest to be lowest. The perfect crystal, in a cell of 108 sites, was searched likewise. Throughout, the perfect crystal included, the guest replaces one Al atom. It may prefer another sort of site, which isn't compared here. A guest beside a vacancy wasn't tried, and a large one may lie lower there. Nor was it tried on the sites of the TiN or inside that, where it may lie lower. Relaxations ran to 0.015 eV/Å, looser than the program's default, on 4 k-points with a Gaussian smearing of 0.25 eV. Each energy is a single point on 27 k-points, at a smearing of 0.15 eV, with a search for lower electronic states, extrapolated to no smearing. In those the program solves a few k-points and interpolates to the rest, which isn't its default, and the search's trials take a coarser mesh. The other cells' meshes are about as dense. The other methods are such single points on r²SCAN's lowest structures, scaled to their own volume of Al3Sc: PBEsol (480 eV, lengths × 0.9961) and RPBE (480 eV, lengths × 1.0128). Neighbours are an element's atoms up to 1.25 times as far as its nearest. A Bader charge is left out where the program warned that the basins are ill-defined. A segregation energy is a form's energy less that of the guest's lowest form in the perfect crystal, so a negative one means that the interface binds it. Whether the guest would dissolve or precipitate isn't tested.", "known_errors": "In our tests on 6 cases at interfaces, twice the area moved the lowest segregation energy by 0.04 eV on average (8% of the mean size, and at most 0.11 eV), and the change in the work of separation by 0.07 eV on average (8% of the mean size, and at most 0.18 eV). Harder searches on other potentials found a form over 0.05 eV lower, in the bulk or at the interface, in none of 20 random cases, and on the faces in 4 of 20. None of those tests had a compound wire or SiO2. ", "lab_check": "Too few measurements could be compared to pass or fail our segregation energies at interfaces. Against the only one, a loosely measured enthalpy at Al's interface with Al₂O₃, r²SCAN bound the guest too weakly, by 57% of the measured size.", "clean_interface": {"method": "r²SCAN", "surface_cells_of_wire_and_partner": [1, 4], "angle_between_their_shortest_lattice_vectors_deg": 0.0, "wire_strain_percent": 0, "partner_principal_strains_percent": [-3.4, -3.4], "wire_thickness_A": 13.0, "partner_thickness_A": 8.8, "wire_atoms_in_a_full_layer": 12, "wire_atoms_added_at_the_interface": 0, "wires_outer_layers": [{"atoms": 12, "spacing_from_the_partners_first_layer_A": 1.15}], "pairs_across_the_interface": {"Al-N": {"shortest_A": 1.98, "within_2.3_A": {"pairs_per_nm2": 31.1, "mean_A": 1.98}}, "Al-Ti": {"shortest_A": 2.95, "within_3.37_A": {"pairs_per_nm2": 31.1, "mean_A": 2.96}}, "Sc-N": {"shortest_A": 2.16, "within_2.89_A": {"pairs_per_nm2": 10.4, "mean_A": 2.16}}, "Sc-Ti": {"shortest_A": 3.1, "within_3.96_A": {"pairs_per_nm2": 10.4, "mean_A": 3.1}}}, "work_of_separation_J_m2": 4.72, "work_of_parting_one_layer_within_the_wire_J_m2": 2.67, "found_by": "learned potentials' searches over translations and the number of the wire's formula units, with the lowest forms relaxed in r²SCAN. The orientation and termination were chosen, and the interface was kept sharp."}, "in_the_perfect_crystal": [{"form": "in place of Al", "r²SCAN": {"site_without_the_guest": {"neighbours": "4 Sc at a mean 2.89 Å and 8 Al at a mean 2.89 Å", "Voronoi_volume_A3": 17.1}, "guest_to_neighbours_A": {"Al": [2.76, 2.76, 2.76, 2.76, 2.76, 2.76, 2.76, 2.76], "Sc": [2.93, 2.93, 2.93, 2.93]}, "guest_Voronoi_volume_A3": 15.7, "largest_move_of_the_host_A": 0.13, "guest_Bader_charge_e": -2.48}}], "at_the_interface": [{"form": "in place of Al, 3.0 Å from the plane (the roomiest site)", "such_places_per_nm2": 10.37, "r²SCAN": {"site_without_the_guest": {"neighbours": "4 Sc at a mean 2.87 Å, 8 Al at a mean 2.92 Å and 3 N at a mean 3.93 Å", "Voronoi_volume_A3": 17.3}, "guest_to_neighbours_A": {"Al": [2.73, 2.73, 2.8, 2.8, 2.81, 2.82, 2.83, 2.83], "Sc": [2.74, 2.92, 2.93, 2.98]}, "guest_Voronoi_volume_A3": 15.9, "largest_move_of_the_host_A": 0.16, "guest_Bader_charge_e": -2.45, "segregation_energy_eV": -0.13}}, {"form": "off its site, 1.8 Å from the plane, with one Al site (the tightest) left empty 2.0 Å away", "such_places_per_nm2": 10.37, "r²SCAN": {"site_without_the_guest": {"neighbours": "3 N at a mean 1.98 Å", "Voronoi_volume_A3": 12.6}, "guest_off_that_site_A": 2.04, "guest_to_neighbours_A": {"Al": [2.35, 2.35, 2.38, 2.38, 2.38], "N": [2.4]}, "guest_Voronoi_volume_A3": 14.7, "largest_move_of_the_host_A": 0.4, "segregation_energy_eV": 1.23}}], "lowest_form": {"segregation_energy_eV": {"r²SCAN": -0.13, "PBEsol": -0.12, "RPBE": -0.08}, "agreement": "The methods agree on the sign. In r²SCAN, PBEsol and RPBE the interface binds the guest. They span 0.05 eV, or 38% of the largest."}, "cohesion": {"method": "The cell is parted between its two materials by 13 Å of vacuum, with a dipole correction, and relaxed. The change in the work of separation is the guest's energy on the faces less that in its lowest form at the interface (Rice and Wang's measure), so a positive one strengthens it and a negative one embrittles it. This is ideal brittle parting, with no plasticity, and it matters only as far as the guest gathers there. r²SCAN relaxed 2 of the potential's forms on the faces. The two materials stay joined at the cell's second interface.", "lab_check": "This sort missed its lab check, of the sign of a guest's effect on adhesion. With the guest in the lowest form that counted on either face, r²SCAN (in some cases r²SCAN+rVV10) had the right sign in 12 of 13 cases where it lowers a measured adhesion, and in 6 of 11 where it raises one (3 of 11 before we found values on oxides' faces unsound, and stopped counting them). With the guest kept on the wire's face those were 9 of 13 and 9 of 11. Most of the measurements are loose, and a bare face can be far more reactive than a real one.", "doubts": ["Some of these results are doubtful; see the notes after them."], "with_the_guest_on_the_face_of_the_wire": {"form": "in place of Al, 2.5 Å beneath the outermost plane of the face of Al3Sc", "r²SCAN": {"site_without_the_guest": {"neighbours": "8 Al at a mean 2.92 Å and 4 Sc at a mean 2.89 Å", "Voronoi_volume_A3": 17.3}, "guest_to_neighbours_A": {"Al": [2.78, 2.78, 2.78, 2.78, 2.79, 2.79, 2.85, 2.85], "Sc": [2.8, 2.91, 2.91, 2.96]}, "guest_Voronoi_volume_A3": 16.0, "largest_move_of_the_host_A": 0.15, "guest_Bader_charge_e": -2.27, "change_in_work_function_eV": -0.07, "segregation_energy_eV": 0.43}, "change_in_work_of_separation_eV_per_guest": {"r²SCAN": 0.56, "PBEsol": 0.55, "RPBE": 0.57}, "at_this_coverage": {"r²SCAN": {"J_m2": 0.1, "percent_of_the_clean_work": 2.2}}, "agreement": "The methods agree on the sign. In r²SCAN, PBEsol and RPBE it raises the work of this parting, which may not be the easiest. They span 0.02 eV, or 4% of the largest."}, "with_the_guest_on_the_face_of_the_other_material": "No form there counted, so there's no value, though that parting may be the easier one.", "notes_on_the_results": {"doubts": ["The clean Al3Sc parts more easily within itself, so this isn't where the joint would break, and its own atoms may also gain by staying on the other face."]}}, "structure": {"about": "The lowest form at the interface, relaxed in r²SCAN, in Å, from the guest outwards. The interface is normal to z.", "cell": [[8.669, 5.005, 0.0], [-8.669, 5.005, 0.0], [2.89, -1.668, 21.847]], "atoms": "Ru 0.00 0.00 0.00; Al 1.36 -2.36 -0.04; Al 2.73 0.01 -0.04; Sc -1.42 0.82 2.20; Al -2.80 0.01 -0.09; Al -1.41 2.42 -0.08; Al -0.01 1.60 -2.32; Al -1.39 -0.79 -2.32; Al -0.02 -1.63 2.32; Al 1.40 0.84 2.31; Sc -1.48 -2.52 -0.04; Sc 1.46 2.55 -0.04; Sc 1.47 -0.85 -2.46; N 1.46 -0.84 3.39; N -1.45 -0.87 3.51; N 0.03 1.69 3.51; Al -2.85 -1.69 2.39; Al 0.04 3.32 2.39; Al -0.01 -3.33 -2.43; Al 2.88 1.67 -2.43; Al -2.90 1.68 -2.44; Al 2.94 -1.69 2.40; Ti 0.00 0.00 4.81; N -0.03 -3.30 3.51; N 2.85 1.68 3.51; N -2.92 1.69 3.53; Sc 1.45 -4.16 2.21; Sc 4.33 0.83 2.21; Al -1.44 -4.10 2.39; Al 2.83 3.30 2.39; Sc 4.32 -2.49 -0.05; Al -4.34 -2.47 -0.07; Al -4.32 0.88 2.38; Al -2.88 -3.31 -2.44; Al 1.43 4.15 -2.44; Al 4.33 -0.83 -2.43; Sc -4.33 -0.82 -2.42; Sc -1.45 4.17 -2.42; Al 1.44 0.84 -4.78; Al -0.01 -1.67 -4.78; Sc -1.44 0.83 -4.80; N -4.34 -0.83 3.38; Ti -2.88 0.00 4.82; Ti -1.44 2.50 4.82; Ti 1.44 -2.51 4.82; Ti 2.90 0.01 4.82; N -2.86 -3.32 3.53; N 1.45 4.14 3.53; Ti -1.43 -2.50 4.85; Ti 1.45 2.50 4.84; N 2.93 -3.32 3.52; N 4.34 -0.87 3.52; Al -5.74 0.00 -0.07; Al 5.80 -0.03 -0.07; Al 0.00 3.33 -4.78; Al -2.88 -1.66 -4.78; Al 2.89 -1.67 -4.80; N -1.44 0.83 6.04; N 0.01 -1.66 6.05; N 1.45 0.83 6.05; Al 5.75 -1.70 2.38; Al -5.78 1.68 -2.43; Al -2.89 3.33 -4.79; Al -4.33 0.83 -4.79; Sc 4.34 0.84 -4.81; N 2.88 -1.66 6.05; N -2.89 -1.66 6.05; N 0.00 3.34 6.05; Ti 0.01 -5.00 4.82; Ti 4.33 2.50 4.82; Ti 4.33 -2.50 4.85; Al -0.01 0.01 -7.16; N 1.45 -4.17 6.04; Ti 1.45 -0.83 7.29; N 4.34 0.84 6.04; Ti -1.44 -0.83 7.30; Ti 0.00 1.67 7.30; N -4.33 0.83 6.05; Ti 5.78 0.00 4.82; Ti -5.78 0.00 4.82; Al -5.78 -1.67 -4.80; Al -2.88 0.01 -7.16; Al -1.45 2.49 -7.16; Al 2.90 0.01 -7.16; Al 1.45 -2.52 -7.17; Sc -1.44 -2.50 -7.18; Sc 1.44 2.50 -7.18; N 7.22 -0.82 3.38; Ti -2.89 1.67 7.30; Ti 0.00 -3.34 7.30; Ti 2.89 1.67 7.30; Ti -2.89 -3.33 7.30; N -5.77 -1.67 6.06; Ti -4.33 -0.83 7.30; Ti 4.34 -0.83 7.30; Ti 2.89 -3.34 7.30; N 5.79 -1.66 6.05; N 0.01 0.00 8.54; Al 8.65 0.00 -0.07; Al 7.22 0.83 -4.79; Sc -7.23 0.83 -4.81; Al 4.33 2.49 -7.16; Sc -4.33 2.50 -7.18; N 1.45 -2.49 8.54; N 2.88 0.00 8.55; N -1.44 2.51 8.54; N -2.89 0.00 8.55; N -1.44 -2.50 8.56; N 1.45 2.50 8.56; Al 5.77 0.01 -7.17; Al -5.79 0.00 -7.17; N 7.23 0.83 6.05; Sc 1.45 -0.83 -9.44; Al 0.05 1.69 -9.63; Al -1.44 -0.89 -9.63; Ti -1.44 0.83 9.75; N -4.33 -2.50 8.55; N 4.34 -2.50 8.56; Ti -0.01 -1.67 9.78; Ti 1.45 0.84 9.78; Al 2.85 1.69 -9.63; Al -0.04 -3.31 -9.63; Al -2.93 1.69 -9.63; Ti -7.22 -0.83 7.29; Ti 7.23 -0.83 7.30; N -5.77 0.00 8.55; N 5.79 0.00 8.55; Ti -2.88 -1.67 9.78; Ti 0.01 3.33 9.78; Ti 2.90 -1.67 9.78; Sc -4.33 -0.83 -9.44; Sc -1.44 4.17 -9.44; Al 1.45 4.12 -9.63; Al -2.84 -3.31 -9.63; Al 4.34 -0.89 -9.63; Ti 4.34 0.83 9.75; Ti 1.45 -4.17 9.75; Ti -1.44 -4.16 9.78; Ti 2.88 3.33 9.78; Ti -4.33 0.84 9.78; N -1.44 0.83 -10.63; N 1.45 0.87 -10.77; N -0.03 -1.69 -10.77; Al -8.66 0.00 -7.16; N -2.86 -1.69 -10.77; N 0.03 3.32 -10.77; Al -5.73 1.69 -9.63; Ti 5.77 -1.67 9.78; N 4.34 0.83 -10.63; N 2.86 3.32 -10.77; N -1.44 -4.14 -10.77; N -4.33 0.87 -10.77; N -2.92 3.32 -10.77; N 8.67 0.00 8.54; N -5.75 3.32 -10.77; N -7.22 0.83 -10.63"}, "run_times": ["relaxations with the learned potential PET-MAD, which propose the guest's sites, 3 runs (108 to 156 atoms): 70 to 142 s each on 16 vCPUs (AMD EPYC, Intel Xeon).", "r²SCAN relaxation, 10 runs (108 to 156 atoms): 79 to 500 s each on 8 vCPUs (AMD EPYC, Intel Xeon).", "r²SCAN single point, with a search for lower electronic states, in the DFT code, 2 runs (108 atoms): 355 to 656 s each on 8 vCPUs (AMD EPYC, Intel Xeon).", "PBEsol stresses of the perfect crystal, for its lattice, in the DFT code (4 atoms): 5 s on 16 vCPUs (AMD EPYC).", "PBEsol single point, with a search for lower electronic states, in the DFT code, 2 runs (108 atoms): 121 to 137 s each on 8 vCPUs (AMD EPYC).", "RPBE stresses of the perfect crystal, for its lattice, in the DFT code (4 atoms): 5 s on 16 vCPUs (AMD EPYC).", "RPBE single point, with a search for lower electronic states, in the DFT code, 2 runs (108 atoms): 135 to 166 s each on 8 vCPUs (AMD EPYC).", "r²SCAN single point, with a search for lower electronic states, in the DFT code, 5 runs (156 atoms): 594 to 1,166 s each on 16 vCPUs (AMD EPYC, Intel Xeon, Intel Xeon 6975P-C).", "PBEsol single point, with a search for lower electronic states, in the DFT code (156 atoms): 268 s on 16 vCPUs (Intel Xeon).", "PBEsol single point, with a search for lower electronic states, in the DFT code, 2 runs (156 atoms): 19 to 27 s each on one H200.", "RPBE single point, with a search for lower electronic states, in the DFT code (156 atoms): 224 s on 16 vCPUs (Intel Xeon).", "RPBE single point, with a search for lower electronic states, in the DFT code, 2 runs (156 atoms): 25 to 43 s each on one H200.", "PBEsol single point, with a search for lower electronic states, in the DFT code (156 atoms): 38 s on one H100.", "RPBE single point, with a search for lower electronic states, in the DFT code (156 atoms): 31 s on one H100."]}